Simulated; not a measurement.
{"formula": "CrTe2", "space_group": "C2/m", "property": "altermagnetism and spin splitting", "method": {"name": "r²SCAN+rVV10", "program": "dft", "known_error": "Its classing of a given order agreed with a second analysis for all 137 antiferromagnets in our tests, so it is as sure as the calculated order and structure."}, "notes": ["These values belong to the calculated collinear order, which may well not be the real one, and another order would have others.", "The values leave out spin–orbit coupling.", "The remaining notes are on the crystal's structure and ground state.", "r²SCAN+rVV10 can give a metal moments that are too large, or that the real one lacks, and can choose the wrong order.", "r²SCAN's large moments on Cr made several metals' volumes over 5% too large in our tests."], "caution": "The crystal's structure or ground state is in some doubt; see the notes after the results.", "structure": {"cell": {"a": 20.589, "b": 4.006, "c": 5.641, "beta": 89.28}, "sites": [["Cr", "2a", 0, 0, 0], ["Cr", "4i", 0.3377, 0, 0.4752], ["Te", "4i", 0.1203, 0, 0.8118], ["Te", "4i", 0.217, 0, 0.2646], ["Te", "4i", 0.4572, 0, 0.7029]], "relaxed_in": "r²SCAN+rVV10", "starting_structure": "a calculated one from the Alexandria database"}, "values": {"is_altermagnet": false, "largest_spin_moment_within_a_sphere_μB": 3.24}, "ground_state": {"method": "r²SCAN+rVV10", "program": "dft", "energy_above_hull_meV_per_atom": 21, "magnetic_order": "antiferromagnetic"}, "notes_on_the_results": {"notes": ["In the calculated order, spins are parallel out to 4.71 Å, and opposed in all of the Cr1–Cr2 pairs at 4.92 Å and in all of the Cr1–Cr1 pairs at 5.64 Å. An element's sites are numbered as they come in the structure. The real crystal's pattern can be another.", "It isn't an altermagnet, since a translation takes one spin's atoms to the other's, which makes the two spins' bands the same at every k-point. None of the orders that were searched is one.", "The remaining notes are on the crystal's structure and ground state.", "Against the structure on which the magnetic orders were first compared, the lowest one's relaxation strains the crystal by up to 2.6% and shifts atoms by up to 0.06 Å."]}}